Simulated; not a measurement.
{"formula": "ThCN", "space_group": "C2/m", "property": "Seebeck coefficient against doping and temperature", "of": {"carriers": "holes"}, "method": {"name": "Boltzmann equation at a constant relaxation time, on r²SCAN's bands with spin–orbit coupling", "program": "The DFT code and BoltzTraP2 26.3.1", "known_error": "In our only tests with gaps over 1 eV in r²SCAN, on three oxides and TiCoSb, whose gaps reach 2.2 eV, it fell short of all 14 measured coefficients, typically by a third."}, "notes": ["BoltzTraP2 interpolated the bands from 635 k-points that symmetry leaves distinct, and misses further points near the edges by about 1 meV.", "Each mass is that of one parabolic band with as many holes and the same conductivity or Seebeck coefficient.", "While one sign of carrier conducts, the coefficient depends on how the relaxation time changes with energy, and not on its length. The second set of values has scattering in proportion to the density of states, which in doped crystals missed measurements by more, nearly always falling short, and sometimes had the wrong sign.", "The highest power factor is sought among the dopings of 10¹⁷ to 10²¹ per cm³ that give the coefficient the carriers' own sign, and leave the Fermi level within 0.5 eV of the gap.", "Doping only moves the Fermi level in the static crystal's bands, which is crude at 10²¹ per cm³. Phonon drag and polarons are left out, and whether the crystal can be so doped or so heated isn't calculated.", "The remaining notes are on the crystal's structure and ground state.", "The gap in r²SCAN is typically 20 to 30% too narrow, by our tests."], "caution": "Some of these results are doubtful; see the notes after them.", "structure": {"cell": {"a": 7.004, "b": 3.966, "c": 7.352, "beta": 94.67}, "sites": [["Th", "4i", 0.1811, 0, 0.1997], ["C", "4i", 0.4647, 0, 0.5756], ["N", "4i", 0.1543, 0, 0.8774]], "relaxed_in": "r²SCAN", "starting_structure": "a calculated one from the Materials Project"}, "values": {"net_doping_per_cm3": [1e+18, 1e+19, 1e+20, 1e+21], "seebeck_coefficient_microvolt_per_K": {"300 K": [624, 426, 228, 54], "600 K": [685, 487, 289, 98], "900 K": [719, 522, 324, 129]}, "seebeck_coefficient_with_scattering_by_density_of_states_microvolt_per_K": {"300 K": [610, 413, 220, 51], "600 K": [678, 479, 282, 92], "900 K": [710, 513, 315, 118]}, "seebeck_coefficient_by_axis_microvolt_per_K": {"best conducting": {"300 K": [624, 426, 228, 54], "600 K": [685, 486, 288, 98], "900 K": [718, 521, 323, 128]}, "second": {"300 K": [624, 426, 229, 55], "600 K": [686, 487, 289, 99], "900 K": [720, 522, 324, 130]}, "third": {"300 K": [528, 330, 135, 78], "600 K": [634, 438, 250, 161], "900 K": [750, 622, 440, 346]}}, "conductivity_over_relaxation_time_1e18_per_ohm_m_s": {"300 K": [0.028, 0.28, 2.8, 27], "600 K": [0.028, 0.28, 2.7, 26], "900 K": [0.027, 0.27, 2.7, 26]}, "conductivity_over_relaxation_time_by_axis_1e18_per_ohm_m_s": {"best conducting": {"300 K": [0.043, 0.43, 4.3, 41], "600 K": [0.042, 0.42, 4.2, 40], "900 K": [0.041, 0.41, 4.1, 39]}, "second": {"300 K": [0.042, 0.42, 4.1, 40], "600 K": [0.041, 0.41, 4.0, 39], "900 K": [0.04, 0.39, 3.9, 38]}, "third": {"300 K": [0.00015, 0.0014, 0.011, 0.038], "600 K": [7.5e-05, 0.00074, 0.0067, 0.052], "900 K": [7.7e-05, 0.00075, 0.0074, 0.09]}}, "undoped_seebeck_coefficient_microvolt_per_K": {"900 K": 267}, "undoped_seebeck_coefficient_with_scattering_by_density_of_states_microvolt_per_K": {"900 K": 474}, "undoped_seebeck_coefficient_by_axis_microvolt_per_K": {"best conducting": {"900 K": 39}, "second": {"900 K": 714}, "third": {"900 K": -1039}}, "undoped_conductivity_over_relaxation_time_1e18_per_ohm_m_s": {"900 K": 0.0014}, "undoped_conductivity_over_relaxation_time_by_axis_1e18_per_ohm_m_s": {"best conducting": {"900 K": 0.0025}, "second": {"900 K": 0.0015}, "third": {"900 K": 7.5e-05}}, "undoped_carriers_of_each_sign_per_cm3": {"900 K": 3.3e+16}, "fermi_level_below_the_valence_band_top_eV": {"300 K": [-0.13, -0.07, 0.0, 0.14], "600 K": [-0.3, -0.18, -0.06, 0.13], "900 K": [-0.49, -0.31, -0.13, 0.12]}, "conductivity_mass_in_electron_masses": {"300 K": [1.0, 1.0, 1.0, 1.0], "600 K": [1.0, 1.0, 1.0, 1.1], "900 K": [1.1, 1.1, 1.1, 1.1]}, "seebeck_mass_in_electron_masses": {"300 K": [2.7, 2.7, 2.6, 1.8], "600 K": [2.2, 2.2, 2.2, 1.8], "900 K": [1.9, 1.9, 1.9, 1.7]}, "highest_power_factor_over_relaxation_time_1e10_W_per_m_K2_s": {"300 K": 16, "600 K": 32, "900 K": 46}, "doping_at_that_power_factor_per_cm3": {"300 K": 2e+20, "600 K": 4e+20, "900 K": 6e+20}, "seebeck_coefficient_at_that_power_factor_microvolt_per_K": {"300 K": 167, "600 K": 168, "900 K": 170}, "gap_of_these_bands_eV": 1.56}, "ground_state": {"method": "r²SCAN", "program": "dft", "energy_above_hull_meV_per_atom": 30, "magnetic_order": "none"}, "notes_on_the_results": {"notes": ["The bands have a gap of 1.56 eV, against a gap of 1.64 eV without spin–orbit coupling. r²SCAN puts empty f bands too low and filled ones too high, so these results would be unreliable if the narrow f bands of Th lay near a band edge, which this calculation doesn't tell.", "Within 0.3 eV of their top, the valence bands have maxima at a point near k = (0, 0.65, 0) (2 valleys). Here k is in the reciprocal axes of the conventional cell. Valleys with a barrier of under 15 meV between them count as one.", "The undoped values hang on the gap, and the coefficient above all on the assumption that electrons and holes have the same relaxation time. At 900 K they hold only for a perfect crystal, since a real one's defects can outnumber so few carriers. At 300 and 600 K the gap is too wide for the sums to give them.", "The values without an axis are for grains of all orientations side by side. In so low a symmetry the axes are the conductivity's principal ones, which are found anew at each doping and temperature. It can conduct under 5% as well along the third as it does at best, so the coefficient there is of little use."]}, "run_times": {"this_property": ["r²SCAN+SOC single point with band energies, 3 runs (6 atoms, 96 k-points): from 9 s (bands at 112 k-points) to 14 s (bands at 302 k-points) on 16 vCPUs (AMD EPYC), summing to 35 s.", "BoltzTraP2, band interpolation and Boltzmann transport (6 atoms, 6 bands, 635 irreducible k-points): 8 s on 4 vCPUs (Intel Xeon).", "BoltzTraP2, band interpolation and search for valleys (6 atoms, 6 bands, 635 irreducible k-points): 6 s on 4 vCPUs (Intel Xeon).", "Together these used 10 vCPU-minutes."]}}